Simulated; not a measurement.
{"formula": "Rh3Bi2Se2", "space_group": "C2/m", "property": "orbital make-up of the electronic states", "method": {"name": "r²SCAN, with Löwdin's projections of the states", "program": "our DFT code", "known_error": "In our tests on 61 crystals, our DFT code and VASP agreed within 0.05 eV on a centre and 1 point on a share nine times in ten, but another choice of orbitals often changes a share by 10 to 60% of itself, and typically moves a centre by 0.1 eV, or by 0.3 for an early metal's d and 0.7 for a metal's p."}, "notes": ["Our DFT code projects the states on free atoms' orbitals, made orthogonal by Löwdin's method, and our own script averages over energy, so counts and shares are approximate.", "A shell's centre is the mean energy of the middle 80% of its filled states, over all its element's atoms, and its marks are the means around their 10% and 90% points. Its count includes its share of the bonds, so a formally empty shell has one too.", "Energies are from the Fermi level, and states are counted down to −12 eV, or −17 for Bi 6s, Bi 6p and Se 4p. A shell may have gaps between its marks, so its centre is a mean and needn't be a level. Weight in a distant band can pull a mark far out, and the centre too.", "Densities of states are of both spins, and are converged to about 5%, except beside narrow peaks and in dips. Those at the Fermi level are averaged over about 0.1 eV, so beside a steep edge they take in its tail.", "The rest of the states lies in shells that aren't named, such as most elements' outer s, or in no orbital, as between the atoms. Most metals' empty p shells aren't projected on, so their neighbours' counts and shares take in part of that weight.", "These states are calculated without spin–orbit coupling, which would split Bi 6p and Se 4p."], "structure": {"cell": {"a": 11.469, "b": 8.406, "c": 8.357, "beta": 132.49}, "sites": [["Rh", "4e", 0.25, 0.25, 0], ["Rh", "4g", 0, 0.2376, 0], ["Rh", "4i", 0.255, 0, 0.7696], ["Bi", "4i", 0.0087, 0, 0.7617], ["Bi", "4i", 0.4848, 0, 0.213], ["Se", "8j", 0.2181, 0.2796, 0.683]], "relaxed_in": "r²SCAN", "starting_structure": "a calculated one from the Materials Cloud three-dimensional crystals database, as copied in the data set Massive Atomic Diversity"}, "values": {"filled_shells": {"Rh 4d": {"electrons_per_atom": 8.3, "centre_eV": -2.65, "lower_mark_eV": -5.0, "upper_mark_eV": -0.9}, "Bi 6s": {"electrons_per_atom": 1.9, "centre_eV": -11.13, "lower_mark_eV": -11.9, "upper_mark_eV": -5.1}, "Bi 6p": {"electrons_per_atom": 2.8, "centre_eV": -3.56, "lower_mark_eV": -5.8, "upper_mark_eV": -1.2}, "Se 4p": {"electrons_per_atom": 4.3, "centre_eV": -4.07, "lower_mark_eV": -6.0, "upper_mark_eV": -1.2}}, "states_at_the_fermi_level_per_eV_per_atom": 0.41, "mean_states_per_eV_per_atom_in_ranges_from_the_fermi_level": {"−1.5 to 0 eV": 0.83, "−0.3 to 0 eV": 0.53, "0 to 0.3 eV": 0.46, "0 to 1.5 eV": 0.51}, "shares_at_the_fermi_level_percent": {"Rh 4d": 60, "Se 4p": 18, "Bi 6p": 17, "Bi 6s": 1, "the rest": 4}, "states_at_the_fermi_level_per_eV_per_atom_of_its_element": {"Rh 4d": 0.58, "Bi 6s": 0.018, "Bi 6p": 0.25, "Se 4p": 0.25}}, "ground_state": {"method": "r²SCAN", "program": "our DFT code", "energy_above_hull_meV_per_atom": 41, "magnetic_order": "none"}, "notes_on_the_results": {"notes": ["Within 1.5 eV of the Fermi level the density of states, per eV and atom and averaged over about 0.1 eV, is highest (1.45) at −1.40 eV. Within 1.5 eV of the Fermi level it is lowest (0.35) at −0.50 eV."]}, "run_times": {"this_property": ["Our DFT code, r²SCAN single point with density of states (14 atoms, 6×6×6 k-mesh, 11×11×11 k-mesh for the density of states): 75 s on 16 vCPUs (AMD EPYC)."]}}